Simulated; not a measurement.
{"formula": "SrAgSbS3", "space_group": "P2_1/m", "property": "Bader charges", "method": {"name": "r²SCAN, with Bader's analysis of the density", "program": "our DFT code", "known_error": "In our tests on over 100 crystals, our DFT code's and VASP's mean charges of an element differed by 0.01 e in the median, and by about 0.3 e at most, in perchlorates, where our DFT code's match a calculation with all the electrons."}, "notes": ["A Bader charge is not an oxidation state: in a salt it's usually smaller, and in an alloy it also counts how the atoms share the space.", "Our own script averages the atoms' charges, and gives any maximum of the density on a bond between two like atoms of a non-metal or metalloid to those atoms.", "The values leave out spin–orbit coupling.", "The remaining notes are on the crystal's structure and ground state.", "r²SCAN puts Cu's and Ag's filled d levels too high, so such a compound's gap is typically 0.6 to 1.1 eV too narrow, and can close."], "values": {"mean_charges_e": {"Ag": 0.29, "Sr": 1.55, "Sb": 1.29, "S": -1.04}, "mean_basin_volumes_Å3": {"Ag": 18.7, "Sr": 19.4, "Sb": 20.2, "S": 29.1}}, "structure": {"cell": {"a": 8.255, "b": 4.039, "c": 8.995, "beta": 104.04}, "sites": [["Ag", "2e", 0.0967, 0.25, 0.0898], ["Sr", "2e", 0.2009, 0.25, 0.7484], ["Sb", "2e", 0.6777, 0.25, 0.6469], ["S", "2e", 0.1076, 0.25, 0.384], ["S", "2e", 0.5664, 0.25, 0.3549], ["S", "2e", 0.7541, 0.25, 1.0007]], "relaxed_in": "r²SCAN", "starting_structure": "a calculated one from the Alexandria database"}, "ground_state": {"method": "r²SCAN", "program": "our DFT code", "energy_above_hull_meV_per_atom": 99, "magnetic_order": "none"}, "run_times": {"this_property": ["Our DFT code, r²SCAN single point with Bader charges (12 atoms, 144 k-points): 27 s on 4 vCPUs (AMD EPYC)."]}}